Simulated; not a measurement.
{"formula": "CoPdO3", "space_group": "R-3", "property": "band gap and magnetic moments under pressure", "method": {"name": "r²SCAN+U (U = 2.3 eV on Co), from cells of slightly less and more volume with the shape and atoms relaxed, at 0 K", "program": "dft", "known_error": "In our tests of r²SCAN on nine mostly stiff crystals without moments, the gap's dE/d ln V was on average 1.0 eV from the measured one and its dE/dP 7 meV per GPa, though a soft crystal's error per GPa can be many times that, and those tests say nothing of a magnet's slopes."}, "notes": ["The remaining notes are on the crystal's structure and ground state.", "In our tests on oxides, the gap in r²SCAN with a U missed measured ones by 0.5 eV on average, and was about as often too wide as too narrow.", "r²SCAN+U can choose the wrong magnetic order, or give one to a crystal that really has none."], "caution": "Some of these results are doubtful; see the notes after them.", "structure": {"cell": {"a": 5.141, "c": 13.786}, "sites": [["Co", "6c", 0, 0, 0.1395], ["Pd", "6c", 0, 0, 0.3418], ["O", "18f", 0.0103, 0.3106, 0.2514]], "relaxed_in": "r²SCAN+U (U = 2.3 eV on Co)", "starting_structure": "a calculated one from the Open Quantum Materials Database"}, "values": {"gap_slope_with_pressure_meV_per_GPa": 0.4, "gap_slope_with_log_volume_eV": -0.07, "least_direct_gap_slope_with_log_volume_eV": -0.08, "log_moment_slope_with_log_volume": 0.08, "hydrostatic_bulk_modulus_GPa": 188}, "ground_state": {"method": "r²SCAN+U", "program": "dft", "energy_above_hull_meV_per_atom": 48, "band_gap_eV": 1.36, "magnetic_order": "antiferromagnetic"}, "notes_on_the_results": {"notes": ["With 2% less and more volume (steps of 0.02 in ln V), and the shape and atoms relaxed, in the same magnetic order, the pressure changes by +3.95 and −3.58 GPa, which is a bulk modulus of 188 GPa. Each 1% of volume changes a by 0.26% and c by 0.47%.", "The r²SCAN+U gap changes by +2 meV when squeezed and by −1 meV when stretched, so dE/d ln V is −0.07 eV and dE/dP is 0.4 meV per GPa.", "The gap stays direct, so the least direct gap has nearly the same slope.", "The integral of the spin density's size, which is 0.59 μB per atom, changes by −0.16% when squeezed and by +0.16% when stretched, so d ln m/d ln V is 0.08.", "A slope of under 1 eV in the volume is within the method's error, so even its sign is unsure."]}, "run_times": {"this_property": ["r²SCAN+U relaxation in a fixed cell, 5 runs (20 atoms, 242 k-points, spin-polarised): from 15 s (1 step) to 31 s (4 steps) on 16 vCPUs (AMD EPYC), summing to 2.0 min.", "r²SCAN+U single point with band energies, 3 runs (20 atoms, 242 k-points, bands at 37 k-points, spin-polarised): 14 to 20 s each on 16 vCPUs (AMD EPYC), summing to 52 s.", "Together these used 45 vCPU-minutes."]}}